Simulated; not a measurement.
{"formula": "Mg4NiAg", "space_group": "P4/mmm", "property": "orbital make-up of the electronic states", "method": {"name": "r²SCAN, with Löwdin's projections of the states", "program": "our DFT code", "known_error": "In our tests on 61 crystals, our DFT code and VASP agreed within 0.05 eV on a centre and 1 point on a share nine times in ten, but another choice of orbitals often changes a share by 10 to 60% of itself, and typically moves a centre by 0.1 eV, or by 0.3 for an early metal's d and 0.7 for a metal's p."}, "notes": ["Our DFT code projects the states on free atoms' orbitals, made orthogonal by Löwdin's method, and our own script averages over energy, so counts and shares are approximate.", "A shell's centre is the mean energy of the middle 80% of its filled states, over all its element's atoms, and its marks are the means around their 10% and 90% points. Its count includes its share of the bonds, so a formally empty shell has one too.", "Energies are from the Fermi level, and states are counted down to −12 eV. A shell may have gaps between its marks, so its centre is a mean and needn't be a level. Weight in a distant band can pull a mark far out, and the centre too.", "Densities of states are of both spins, and are converged to about 5%, except beside narrow peaks and in dips. Those at the Fermi level are averaged over about 0.1 eV, so beside a steep edge they take in its tail."], "caution": "Some of these results are doubtful; see the notes after them.", "values": {"filled_shells": {"Ni 3d": {"electrons_per_atom": 9.1, "centre_eV": -1.52, "lower_mark_eV": -2.3, "upper_mark_eV": -0.8}, "Ag 4d": {"electrons_per_atom": 9.9, "centre_eV": -5.51, "lower_mark_eV": -6.1, "upper_mark_eV": -4.8}}, "states_at_the_fermi_level_per_eV_per_atom": 0.4, "mean_states_per_eV_per_atom_in_ranges_from_the_fermi_level": {"−1.5 to 0 eV": 0.82, "−0.3 to 0 eV": 0.44, "0 to 0.3 eV": 0.35, "0 to 1.5 eV": 0.31}, "shares_at_the_fermi_level_percent": {"Ni 3d": 28, "Ag 4d": 1, "the rest": 71}, "states_at_the_fermi_level_per_eV_per_atom_of_its_element": {"Ni 3d": 0.67, "Ag 4d": 0.028}}, "structure": {"cell": {"a": 3.2, "c": 10.462}, "sites": [["Mg", "2g", 0, 0, 0.338], ["Mg", "2h", 0.5, 0.5, 0.134], ["Ni", "1a", 0, 0, 0], ["Ag", "1d", 0.5, 0.5, 0.5]], "relaxed_in": "r²SCAN", "starting_structure": "a calculated one from the Alexandria database"}, "ground_state": {"method": "r²SCAN", "program": "our DFT code", "energy_above_hull_meV_per_atom": 41, "magnetic_order": "none"}, "notes_on_the_results": {"notes": ["Within 1.5 eV of the Fermi level the density of states, per eV and atom and averaged over about 0.1 eV, is highest (2.03) at −1.30 eV. It stays above half of that from −2.03 to −1.07 eV, which reaches beyond those 1.5 eV. Within 1.5 eV of the Fermi level it is lowest (0.26) at +0.80 eV.", "The rest of the states lies in shells that aren't named, such as most elements' outer s, or in no orbital, as between the atoms. At the Fermi level it is so large that the named shells are a poor description. Most metals' empty p shells aren't projected on, so their neighbours' counts and shares take in part of that weight."]}, "run_times": {"this_property": ["Our DFT code, r²SCAN single point with density of states (6 atoms, 484 k-points, 3,087-point k-mesh for the density of states): 25 s on 4 vCPUs (AMD EPYC)."]}}